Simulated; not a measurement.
{"formula": "SrCaCu2F8", "space_group": "I-4", "property": "a calculation that gave no result", "of": {"calculation": "magnetocrystalline anisotropy", "settings": {"functional": "r2SCAN", "self-consistent": true}}, "method": {"name": "magnetocrystalline anisotropy, for the crystal as relaxed in r²SCAN+U (U = 3 eV on Cu)", "program": "dft"}, "notes": ["The remaining notes are on the crystal's structure and ground state.", "In our tests on five chlorides and bromides, the gap in r²SCAN with a U was up to 1.5 eV too narrow. We have tested no fluoride, whose gap may be several eV too narrow.", "r²SCAN+U can choose the wrong magnetic order, or give one to a crystal that really has none."], "structure": {"cell": {"a": 5.521, "c": 10.681}, "sites": [["Sr", "2a", 0, 0, 0], ["Ca", "2c", 0, 0.5, 0.25], ["Cu", "2b", 0, 0, 0.5], ["Cu", "2d", 0, 0.5, 0.75], ["F", "8g", 0.1328, 0.291, 0.436], ["F", "8g", 0.1593, 0.783, 0.8077]], "relaxed_in": "r²SCAN+U (U = 3 eV on Cu)", "starting_structure": "a calculated one from the Alexandria database"}, "ground_state": {"method": "r²SCAN+U", "program": "dft", "energy_above_hull_meV_per_atom": 75, "magnetic_order": "ferrimagnetic"}, "notes_on_the_results": {"notes": ["The anisotropy is not settled, since letting the spins cant changes it by more than their canting explains, as where the runs fill the orbitals in different ways. The finest k-mesh has 64 points, with a smearing of 0.05 eV.", "The remaining notes are on the crystal's structure and ground state.", "Its opposed Cu moments are equal, as in an antiferromagnet, and it counts as ferrimagnetic only because no symmetry relates their sites."]}, "run_times": {"this_calculation": ["r²SCAN single point with force-theorem magnetic anisotropy, stopped by an error (12 atoms, 4×4×4 k-mesh, spin-polarised): 20 s on 16 vCPUs (AMD EPYC).", "r²SCAN single point (12 atoms, 4×4×4 k-mesh, spin-polarised): 25 s on 4 vCPUs (AMD EPYC).", "pymatgen, Ewald sums of magnetic dipoles: 1 s on 4 vCPUs (AMD EPYC).", "r²SCAN+SOC single point, 4 runs (12 atoms, 4×4×4 k-mesh): 67 s to 5.2 min each on 4 vCPUs (AMD EPYC), summing to 13 min.", "Together these used 58 vCPU-minutes."]}}